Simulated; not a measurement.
{"formula": "ZnTi5N6", "space_group": "C2/m", "property": "optical response and colour of a metal", "method": {"name": "r²SCAN", "program": "dft", "known_error": "In our tests on 21 metals, its reflectance near 633 nm missed the measured one by 4 percentage points in the median, but by 19 to 28 in copper, TiN and AuAl₂, and in an earlier test by 38 in VN."}, "notes": ["The spectrum is that of independent particles, without local fields or spin–orbit coupling. The free electrons' damping isn't calculated, but taken as 0.1 eV. The transitions between bands are smeared by 0.1 eV, and their lifetimes, which would smooth peaks and dips, are left out.", "A reflectance is a flat surface's at normal incidence, and the colour is that of its mirror reflection in daylight. They and ε are means over polarisations. The film is free-standing and has that mean ε, and the sunlight is AM1.5G. The sphere is far smaller than the wavelength, and a value for a range is a mean over photon energy. The dip is the lowest clear local minimum from 390 to 750 nm, and its place is only rough.", "The lowest plasmon is taken as the first energy at which ε₁ rises through zero with an ε₂ under 2, or under 5 if that zero is sharp. The strongest peak of energy loss can lie far higher."], "values": {"unscreened_plasma_energy_of_free_electrons_eV": 4.87, "least_unscreened_plasma_energy_over_polarisations_eV": 3.84, "polarisation_of_plasmon_and_onset": "in the direction in which the crystal conducts best", "lowest_plasmon_eV": 2.14, "interband_onset_eV": null, "width_of_clear_window_above_plasmon_eV": 0.0, "reflectance_percent": {"450 nm": 23, "550 nm": 20, "633 nm": 50, "650 nm": 57}, "permittivity_at_633_nm": {"ε1": -2.6, "ε2": 3.2}, "dip_in_reflectance": {"wavelength_nm": 520, "reflectance_percent": 20}, "interband_ε2": {"0.5 eV": 25, "0.75 eV": 38, "1 eV": 36, "1.25 eV": 13, "1.5 eV": 6.4, "2 eV": 2.9, "3 eV": 4.8, "5 eV": 8.9}, "plasmonic_quality_−ε1/ε2_at_633_nm": 0.81, "colour_CIELAB": {"L*": 57, "a*": 24, "b*": 4, "C*": 24}, "sunlight_absorbed_by_an_opaque_piece_percent": 43, "daylight_through_a_10_nm_film_percent": 68, "width_of_hyperbolic_range_eV": 0.0, "absorption_of_a_small_sphere_in_water_um2_per_um3": {"400 to 700 nm": 27, "700 to 1350 nm": 7.3}, "mean_interband_ε2_from_800_to_2500_nm": 25}, "structure": {"cell": {"a": 5.201, "b": 8.994, "c": 5.201, "beta": 109.66}, "sites": [["Zn", "2a", 0, 0, 0], ["Ti", "2d", 0, 0.5, 0.5], ["Ti", "4g", 0, 0.3344, 0], ["Ti", "4h", 0, 0.162, 0.5], ["N", "4i", 0.2531, 0, 0.7505], ["N", "8j", 0.2461, 0.3311, 0.744]], "relaxed_in": "r²SCAN", "starting_structure": "a calculated one from the Alexandria database"}, "ground_state": {"method": "r²SCAN", "program": "dft", "energy_above_hull_meV_per_atom": 56, "magnetic_order": "none"}, "notes_on_the_results": {"notes": ["The free electrons' plasma energy is 4.87 eV (5.8 at 44° from c, 4.7 along b and 3.8 at 25° from a). The plasmon is given for light polarised in the direction in which the crystal conducts best. With the transitions between bands, the lowest plasmon lies at 2.14 eV, where that polarisation's ε₁ rises through zero and ε₂, with the free electrons' part, is 2.4. With such a loss a zero counts only if its width is under a fifth of its energy, and this one's width is 0.41 eV.", "Up to 8 eV, the mean ε₂ of the transitions between bands has local peaks of 42 at 0.8 eV and 9.6 at 5.4 eV. For light polarised in the direction in which the crystal conducts best, the ε₂ of the transitions between bands is already over 1 at 0.3 eV, the lowest energy that is looked at, so no onset is given. It is over 1 at the plasmon, so no clear window, in which it would stay under 1, opens there.", "At 633 nm, depending on the polarisation, the reflectance runs from 47 to 53%, a contrast of 6 points.", "Between 0.5 and 5 eV, a small sphere of it in water absorbs with its most prominent peak at 1.92 eV, where its cross-section for each volume is 64 μm² per μm³ and ε is −3.1 + 2.3i for the polarisation that absorbs most. The sphere's plasmon needs ε₁ near −3.5 and a small ε₂.", "From 0.51 eV to 0.77 eV, ε₁ is negative for one polarisation and positive for another, and that is the widest of several such stretches. But to count as hyperbolic it has to be larger in size than ε₂ in both, and no such range is 0.05 eV wide. Within that stretch it comes nearest at 0.60 eV, where ε is −96 + 42i at 42° from c and 17 + 53i at 22° from a."]}, "run_times": {"this_property": ["r²SCAN single point with independent-particle optics (12 atoms, 525 k-points, 65 empty bands): 24 min on 16 vCPUs (AMD EPYC)."]}}